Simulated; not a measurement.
{"material": "Hf0.5Zr0.5O2 with Ga on 3.12% of the cation sites and F on 1.56% of the anion sites, stress-free", "wanted": "its permittivity, stiffness and piezoelectric constants", "series": ["Hf0.5Zr0.5O2 with 1 X on cation sites and 1 F on anion sites, in a cell of 32 formula units, stress-free: the element X changes", "Fluorite oxides with 1 Ga on cation sites and 1 F on anion sites, in a cell of 32 formula units, stress-free: the host changes", "Hf0.5Zr0.5O2 with n Ga on cation sites and n F on anion sites, in a cell of 32 formula units, stress-free: the number n changes"], "method": "Plane-wave PAW DFT in our DFT code, at 0 K, in a neutral periodic cell of 32 formula units, Zr16Hf15GaO63F, with a smooth cutoff centred at 570 eV (510 in HSE06). Structures were searched with the learned potential PET-MAD, and relaxed on the forces of r²SCAN+rVV10. The cations are in one fixed quasi-random arrangement. Vacancies and guest anions are on the lowest sites that a search of each stress-free phase found. The search for the tetragonal phase leans against forms in which Hf and Zr lose their eighth bond, so such a form can lie lower. The cell's edges are relaxed and its angles held, but for the monoclinic one. Values in r²SCAN, PBEsol, LDA and HSE06 are each relaxed again in that functional, on its own lattice. Gaps are between the last filled and the first empty level on four k-points that include Γ, after a search for lower electronic states. Optical permittivities and Born charges are by perturbation theory, on k-points that our DFT code refines. The ions' harmonic response, the stiffness and the Berry phases are by finite differences on the k-point (¼, ¼, ¼), and in HSE06 on those four points.", "definitions": "Permittivities are relative and at fixed strain, stiffnesses are at fixed field, and piezoelectric constants are the proper ones. All are those of one domain, with no part from moving walls, hopping defects or a change of phase. Axes 1, 2 and 3 are x, y and z, which lie along or near each cell's a, b and c. In the polar phase a is the long axis, and c points along the polarisation as counted from the fluorite structure. The tetragonal phase has a cell like the fluorite's, and its fourfold axis is that of its largest shift, which is usually a. d33f is along c, with the plane across it clamped. A mean is a third of the trace. The effective polar frequency is that at which one vibration with all the Born charges' strength would give the ions' part of the permittivity. The shifts are means along axis 3, for a field or a strain along it, and linearity is tested only there. Coordinations are Hoppe's effective ones.", "known_errors": ["Mean errors of r²SCAN+rVV10 against measurements at room temperature, with marks that were set beforehand: monoclinic and polar fluorites' static permittivity, 17% on 4 values (mark 25%); bulk yttria-stabilised zirconia's static permittivity, 21% on 4 values (mark 20%) and 44% on 1 change with doping, which misses; doped tetragonal and cubic films' static permittivity, 41% on 6 values (mark 25%), which misses; yttria-stabilised zirconia's optical permittivity, 9% on 1 value (mark 10%).", "For HfO2 and its alloys alone, the sizes were off by these amounts: static permittivity −31 to +145% (8 values).", "For ZrO2 and its alloys alone, the sizes were off by these amounts: static permittivity −11 to +27% (6 values); optical permittivity +9% (1 value).", "Laboratories differ by up to about half on these permittivities. Stiffnesses, piezoelectric constants, strained films and uncompensated vacancies weren't checked against measurements.", "Against denser k-meshes, in one or two doped cells, the semilocal permittivities, stiffnesses and e33 moved by 0.2% at most, and the shears' e by under 2%, but the one k-point splits tetragonal HfO2's two equal principal values by up to 6%.", "In 16 polar cells VASP, along our DFT code's patterns of shifts, differed on average by 2.9% in the ions' part of ε33, 3.7% in e33 and 0.6% in C33.", "In 3 doped hafnias, the standard deviation between two or three quasi-random arrangements was 0 to 2% in the monoclinic phase's mean static permittivity, 1 to 5% in the polar one's, 18 to 39% in the tetragonal one's and 7 to 43% in e33.", "In 5 doped zirconias, the standard deviation between two or three quasi-random arrangements was 0 to 1% in the monoclinic phase's mean static permittivity, 1 to 10% in the polar one's, 2 to 7% in the tetragonal one's and 3 to 32% in e33."], "doubts": ["Some of these results are doubtful; see the notes after them."], "phases": {"polar orthorhombic (Pca2₁)": {"mean_static_permittivity": {"r²SCAN+rVV10": 22.9, "r²SCAN": 23.6, "PBEsol": 24.3, "LDA": 22.9, "HSE06": 22.7}, "static_permittivity_11_22_33": {"r²SCAN+rVV10": [20.2, 24.4, 24.1], "r²SCAN": [20.6, 25.4, 24.9], "PBEsol": [21.5, 26.4, 25.1], "LDA": [20.4, 24.8, 23.6], "HSE06": [19.7, 24.4, 24.1]}, "mean_optical_permittivity": {"r²SCAN+rVV10": 4.85, "r²SCAN": 4.83, "PBEsol": 5.28, "LDA": 5.28, "HSE06": 4.51}, "e33_C_per_m2": {"r²SCAN+rVV10": -1.56, "r²SCAN": -1.42, "PBEsol": -1.49, "LDA": -1.66, "HSE06": -1.39}, "e31_C_per_m2": {"r²SCAN+rVV10": -1.84, "r²SCAN": -2.08, "PBEsol": -1.77, "LDA": -1.46, "HSE06": -2.12}, "e32_C_per_m2": {"r²SCAN+rVV10": -1.69, "r²SCAN": -1.67, "PBEsol": -1.61, "LDA": -1.56, "HSE06": -1.59}, "e15_C_per_m2": {"r²SCAN+rVV10": -0.33, "r²SCAN": -0.38, "PBEsol": -0.33, "LDA": -0.27, "HSE06": -0.39}, "e24_C_per_m2": {"r²SCAN+rVV10": 0.68, "r²SCAN": 0.69, "PBEsol": 0.72, "LDA": 0.73, "HSE06": 0.61}, "d33_pm_per_V": {"r²SCAN+rVV10": -2.3, "r²SCAN": -1.7, "PBEsol": -2.2, "LDA": -2.9, "HSE06": -1.7}, "d31_pm_per_V": {"r²SCAN+rVV10": -3.4, "r²SCAN": -4.7, "PBEsol": -3.4, "LDA": -1.9, "HSE06": -5.1}, "d32_pm_per_V": {"r²SCAN+rVV10": -2.3, "r²SCAN": -2.2, "PBEsol": -2.3, "LDA": -2.2, "HSE06": -1.8}, "d15_pm_per_V": {"r²SCAN+rVV10": -3.8, "r²SCAN": -4.7, "PBEsol": -4.1, "LDA": -3.1, "HSE06": -5.0}, "d24_pm_per_V": {"r²SCAN+rVV10": 7.9, "r²SCAN": 8.2, "PBEsol": 9.0, "LDA": 8.7, "HSE06": 7.0}, "d33f_pm_per_V": {"r²SCAN+rVV10": -4.01, "r²SCAN": -3.62, "PBEsol": -3.97, "LDA": -4.28, "HSE06": -3.46}, "C11_C22_C33_GPa": {"r²SCAN+rVV10": [371, 393, 390], "r²SCAN": [347, 391, 393], "PBEsol": [358, 378, 375], "LDA": [396, 397, 388], "HSE06": [341, 402, 403]}, "C23_C13_C12_GPa": {"r²SCAN+rVV10": [129, 108, 140], "r²SCAN": [128, 100, 130], "PBEsol": [126, 108, 138], "LDA": [135, 125, 158], "HSE06": [130, 96, 128]}, "C44_C55_C66_GPa": {"r²SCAN+rVV10": [86, 87, 127], "r²SCAN": [85, 81, 121], "PBEsol": [80, 81, 120], "LDA": [84, 90, 130], "HSE06": [88, 79, 121]}, "Hill_bulk_and_shear_moduli_GPa": {"r²SCAN+rVV10": [212, 110], "r²SCAN": [205, 106], "PBEsol": [206, 103], "LDA": [224, 110], "HSE06": [205, 108]}, "gap_eV": {"r²SCAN+rVV10": 4.53, "r²SCAN": 4.54, "PBEsol": 3.98, "LDA": 3.99, "HSE06": 5.72}, "lattice_constants_A": {"r²SCAN+rVV10": [5.254, 5.035, 5.061], "r²SCAN": [5.272, 5.046, 5.076], "PBEsol": [5.246, 5.03, 5.054], "LDA": [5.199, 4.992, 5.012], "HSE06": [5.263, 5.041, 5.07]}, "what_explains_them_in_r²SCAN+rVV10": {"volume_per_cation_site_A3": 33.47, "density_g_per_cm3": 8.114, "by_element": {"Ga": {"coordination": 5.0, "bond_A": 1.992, "bader_charge_e": 2.01, "mean_born_charge_e": 3.57, "shift_against_O_pm_per_MV_per_cm": 0.91, "shift_against_O_pm_per_percent_of_strain": -1.64}, "Hf": {"coordination": 6.7, "bond_A": 2.132, "bader_charge_e": 2.73, "mean_born_charge_e": 5.23, "shift_against_O_pm_per_MV_per_cm": 0.76, "shift_against_O_pm_per_percent_of_strain": -1.03}, "Zr": {"coordination": 6.7, "bond_A": 2.142, "bader_charge_e": 2.69, "mean_born_charge_e": 5.32, "shift_against_O_pm_per_MV_per_cm": 0.8, "shift_against_O_pm_per_percent_of_strain": -1.16}, "O": {"coordination": 3.4, "bond_A": 2.131, "bader_charge_e": -1.35, "mean_born_charge_e": -2.63}, "F": {"coordination": 2.8, "bond_A": 2.187, "bader_charge_e": -0.8, "mean_born_charge_e": -1.57, "shift_against_O_pm_per_MV_per_cm": -0.6, "shift_against_O_pm_per_percent_of_strain": 1.53}}, "largest_shear_stress_that_the_held_shape_leaves_GPa": 0.7, "anions'_mean_polar_shift_A": 0.275, "vacancies'_and_guest_anions'_sites": [{"what": "F", "bonded_sites": ["Ga", "Zr", "Zr"], "nearest_dopant_A": 2.1}], "effective_polar_frequency_per_cm": 306, "ions'_part_of_the_permittivity_33": {"linear": 19.4, "between fields of ±1 MV/cm": 19.4}, "with_the_ions_clamped": {"e33_C_per_m2": 0.62, "C33_GPa": 439}, "ions'_part_of_e33_C_per_m2": {"linear": -2.18, "between strains of ±0.5%": -2.19}}}, "tetragonal (P4₂/nmc)": {"mean_static_permittivity": {"r²SCAN+rVV10": 57.3, "r²SCAN": 31.6, "PBEsol": 61.5, "LDA": 45.6, "HSE06": 28.2}, "static_permittivity's_principal_values": {"r²SCAN+rVV10": [17.8, 72.8, 81.3], "r²SCAN": [18.3, 34.4, 42.1], "PBEsol": [19.0, 77.1, 88.5], "LDA": [19.5, 57.0, 60.4], "HSE06": [18.3, 30.7, 35.6]}, "mean_optical_permittivity": {"r²SCAN+rVV10": 4.87, "r²SCAN": 4.8, "PBEsol": 5.31, "LDA": 5.34, "HSE06": 4.49}, "Hill_bulk_and_shear_moduli_GPa": {"r²SCAN+rVV10": [188, 61]}, "gap_eV": {"r²SCAN+rVV10": 4.83, "r²SCAN": 4.72, "PBEsol": 4.26, "LDA": 4.22, "HSE06": 5.9}, "lattice_constants_A": {"r²SCAN+rVV10": [5.198, 5.064, 5.063], "r²SCAN": [5.239, 5.079, 5.096], "PBEsol": [5.183, 5.057, 5.057], "LDA": [5.111, 5.018, 5.016], "HSE06": [5.225, 5.073, 5.092]}, "share_of_Hf_and_Zr_with_eight_bonds_of_those_that_vacancies_allow": {"r²SCAN+rVV10": 0.94, "r²SCAN": 0.52, "PBEsol": 0.94, "LDA": 1.0, "HSE06": 0.45}, "what_explains_them_in_r²SCAN+rVV10": {"volume_per_cation_site_A3": 33.32, "density_g_per_cm3": 8.151, "by_element": {"Ga": {"coordination": 4.0, "bond_A": 1.886, "bader_charge_e": 2.0, "mean_born_charge_e": 3.28, "shift_against_O_pm_per_MV_per_cm": 2.5}, "Hf": {"coordination": 6.4, "bond_A": 2.13, "bader_charge_e": 2.74, "mean_born_charge_e": 5.28, "shift_against_O_pm_per_MV_per_cm": 3.25}, "Zr": {"coordination": 6.6, "bond_A": 2.149, "bader_charge_e": 2.7, "mean_born_charge_e": 5.37, "shift_against_O_pm_per_MV_per_cm": 3.0}, "O": {"coordination": 3.2, "bond_A": 2.129, "bader_charge_e": -1.36, "mean_born_charge_e": -2.65}, "F": {"coordination": 2.9, "bond_A": 2.23, "bader_charge_e": -0.81, "mean_born_charge_e": -1.62, "shift_against_O_pm_per_MV_per_cm": 0.09}}, "largest_shear_stress_that_the_held_shape_leaves_GPa": 0.6, "anions'_mean_tetragonal_shift_along_a_b_c_A": [0.28, 0.03, 0.02], "vacancies'_and_guest_anions'_sites": [{"what": "F", "bonded_sites": ["Hf", "Hf", "Zr", "Zr"], "nearest_dopant_A": 5.5}], "effective_polar_frequency_per_cm": 180, "ions'_part_of_the_permittivity_33": {"linear": 75.6, "between fields of ±1 MV/cm": 75.0}}}, "monoclinic (P2₁/c)": {"mean_static_permittivity": {"r²SCAN+rVV10": 18.3, "r²SCAN": 18.6, "PBEsol": 19.2, "LDA": 18.3, "HSE06": 17.9}, "static_permittivity's_principal_values": {"r²SCAN+rVV10": [15.1, 19.3, 20.5], "r²SCAN": [15.4, 19.5, 20.9], "PBEsol": [15.8, 20.1, 21.7], "LDA": [15.0, 19.2, 20.7], "HSE06": [15.2, 18.6, 20.0]}, "mean_optical_permittivity": {"r²SCAN+rVV10": 4.69, "r²SCAN": 4.66, "PBEsol": 5.08, "LDA": 5.09, "HSE06": 4.35}, "Hill_bulk_and_shear_moduli_GPa": {"r²SCAN+rVV10": [182, 93]}, "gap_eV": {"r²SCAN+rVV10": 4.24, "r²SCAN": 4.26, "PBEsol": 3.67, "LDA": 3.66, "HSE06": 5.41}, "lattice_constants_A": {"r²SCAN+rVV10": [5.289, 5.11, 5.193], "r²SCAN": [5.323, 5.133, 5.189], "PBEsol": [5.296, 5.114, 5.179], "LDA": [5.236, 5.066, 5.15], "HSE06": [5.321, 5.137, 5.174]}, "what_explains_them_in_r²SCAN+rVV10": {"angles_deg": [90.0, 90.0, 99.1], "volume_per_cation_site_A3": 34.64, "density_g_per_cm3": 7.84, "by_element": {"Ga": {"coordination": 5.4, "bond_A": 1.995, "bader_charge_e": 2.03, "mean_born_charge_e": 3.56, "shift_against_O_pm_per_MV_per_cm": 0.77}, "Hf": {"coordination": 6.7, "bond_A": 2.126, "bader_charge_e": 2.72, "mean_born_charge_e": 5.16, "shift_against_O_pm_per_MV_per_cm": 0.51}, "Zr": {"coordination": 6.7, "bond_A": 2.138, "bader_charge_e": 2.68, "mean_born_charge_e": 5.24, "shift_against_O_pm_per_MV_per_cm": 0.54}, "O": {"coordination": 3.4, "bond_A": 2.128, "bader_charge_e": -1.35, "mean_born_charge_e": -2.59}, "F": {"coordination": 2.9, "bond_A": 2.231, "bader_charge_e": -0.8, "mean_born_charge_e": -1.52, "shift_against_O_pm_per_MV_per_cm": -0.24}}, "largest_shear_stress_that_the_held_shape_leaves_GPa": 0.4, "vacancies'_and_guest_anions'_sites": [{"what": "F", "bonded_sites": ["Ga", "Hf", "Zr"], "nearest_dopant_A": 2.0}], "effective_polar_frequency_per_cm": 347, "ions'_part_of_the_permittivity_33": {"linear": 14.5, "between fields of ±1 MV/cm": 14.5}}}}, "changes": {"from": "Hf0.5Zr0.5O2, stress-free", "the polar phase's mean static permittivity": {"r²SCAN+rVV10": 0.0, "r²SCAN": 0.0, "PBEsol": 0.1, "LDA": 0.2, "HSE06": 0.0, "methods_agree_on_the_sign": "too close to tell"}, "the polar phase's e33, in C/m²": {"r²SCAN+rVV10": -0.04, "r²SCAN": -0.05, "PBEsol": -0.05, "LDA": -0.05, "HSE06": -0.04, "methods_agree_on_the_sign": "yes"}, "the polar phase's d33 with its plane clamped, in pm/V": {"r²SCAN+rVV10": -0.13, "r²SCAN": -0.14, "PBEsol": -0.15, "LDA": -0.12, "HSE06": -0.14, "methods_agree_on_the_sign": "yes"}, "the tetragonal phase's mean static permittivity": {"r²SCAN+rVV10": -2.9, "r²SCAN": -45.7, "PBEsol": -1.9, "LDA": -0.6, "HSE06": -34.7, "methods_agree_on_the_sign": "yes"}, "the monoclinic phase's mean static permittivity": {"r²SCAN+rVV10": -0.2, "r²SCAN": -0.2, "PBEsol": -0.2, "LDA": -0.2, "HSE06": -0.2, "methods_agree_on_the_sign": "too close to tell"}}, "r²SCAN+rVV10_structure_of_the_polar_phase": {"cell_A": [[10.509, 0.0, 0.0], [0.0, 10.069, 0.0], [0.0, 0.0, 10.122]], "fractional_positions": {"Ga": "0.9918 0.9936 0.9868", "Hf": "0.9846 0.9893 0.5019; 0.0187 0.7628 0.2456; 0.9859 0.4913 0.4976; 0.0134 0.2569 0.7503; 0.7332 0.7577 0.5017; 0.7346 0.2584 0.4999; 0.5153 0.7583 0.7510; 0.5172 0.7564 0.2496; 0.4804 0.4932 0.0018; 0.4833 0.4909 0.5001; 0.5141 0.2591 0.7496; 0.2680 0.9887 0.2511; 0.2369 0.7592 0.0017; 0.2325 0.7575 0.5012; 0.2310 0.2534 0.9989", "Zr": "0.0148 0.7602 0.7539; 0.9851 0.4913 0.0005; 0.0156 0.2523 0.2476; 0.7657 0.9926 0.7513; 0.7675 0.9867 0.2566; 0.7383 0.7608 0.9985; 0.7653 0.4940 0.7461; 0.7679 0.4930 0.2528; 0.7282 0.2718 0.9964; 0.4864 0.9929 0.0006; 0.4839 0.9898 0.5022; 0.5149 0.2583 0.2512; 0.2644 0.9908 0.7529; 0.2640 0.4917 0.7503; 0.2639 0.4903 0.2511; 0.2331 0.2565 0.5007", "O": "0.8654 0.8554 0.8715; 0.8828 0.8545 0.6227; 0.8675 0.8501 0.3734; 0.8979 0.8775 0.1183; 0.9331 0.5903 0.8199; 0.8175 0.5886 0.5656; 0.9368 0.5898 0.3174; 0.8188 0.5942 0.0726; 0.8636 0.3581 0.8718; 0.8844 0.3546 0.6228; 0.8665 0.3547 0.3747; 0.8810 0.3537 0.1226; 0.9308 0.0920 0.8288; 0.8169 0.0898 0.5706; 0.9329 0.0882 0.3242; 0.6156 0.8947 0.8748; 0.6328 0.8922 0.6258; 0.6179 0.8926 0.3760; 0.6411 0.8945 0.1256; 0.6835 0.6615 0.8184; 0.5676 0.6577 0.5715; 0.6840 0.6605 0.3215; 0.5666 0.6610 0.0691; 0.6130 0.3968 0.8748; 0.6331 0.3926 0.6245; 0.6165 0.3933 0.3763; 0.6309 0.4003 0.1245; 0.6810 0.1615 0.8220; 0.5668 0.1594 0.5710; 0.6860 0.1592 0.3201; 0.5694 0.1615 0.0705; 0.3668 0.8549 0.8757; 0.3825 0.8524 0.6260; 0.3667 0.8524 0.3752; 0.3918 0.8566 0.1251; 0.4329 0.5902 0.8211; 0.3172 0.5889 0.5684; 0.4352 0.5885 0.3193; 0.3163 0.5898 0.0715; 0.3642 0.3546 0.8759; 0.3840 0.3551 0.6253; 0.3659 0.3556 0.3761; 0.3828 0.3540 0.1245; 0.4329 0.0907 0.8192; 0.3160 0.0876 0.5698; 0.4358 0.0883 0.3202; 0.3170 0.0891 0.0704; 0.1146 0.8971 0.8846; 0.1326 0.8934 0.6282; 0.1162 0.8945 0.3784; 0.1495 0.8807 0.1345; 0.1836 0.6619 0.8213; 0.0674 0.6581 0.5716; 0.1830 0.6587 0.3231; 0.0679 0.6578 0.0702; 0.1135 0.3921 0.8739; 0.1324 0.3932 0.6240; 0.1152 0.3914 0.3737; 0.1332 0.3873 0.1231; 0.1827 0.1612 0.8180; 0.0655 0.1566 0.5731; 0.1840 0.1573 0.3197; 0.0624 0.1473 0.0677", "F": "0.8103 0.0994 0.0745"}}, "notes_on_the_results": {"doubts": ["In r²SCAN and HSE06 the tetragonal cell has distorted with the cell's own period, and only 45 to 52% of the Hf and Zr that could have eight bonds keep them. That can halve its permittivity. The other methods are in a less distorted form.", "The methods disagree widely on the tetragonal phase's mean static permittivity: from 28.2 to 61.5."]}, "run_times": ["one phase's search with PET-MAD, and its r²SCAN+rVV10 relaxations in our DFT code, 6 runs (96 atoms): 481 to 2,988 s each on 8 vCPUs (AMD EPYC, AMD EPYC 9755, Intel Xeon).", "r²SCAN+rVV10 relaxations and responses to fields and strains, for 3 phases, in our DFT code (96 atoms): 4,515 s on 16 vCPUs (AMD EPYC).", "the phases relaxed again in r²SCAN, in our DFT code, with steps from PET-MAD (96 atoms): 269 s on 8 vCPUs (AMD EPYC).", "r²SCAN relaxations and responses to fields and strains, for 3 phases, in our DFT code (96 atoms): 1,533 s on 16 vCPUs (AMD EPYC).", "the phases relaxed again in PBEsol, in our DFT code, with steps from PET-MAD (96 atoms): 113 s on 8 vCPUs (AMD EPYC).", "PBEsol relaxations and responses to fields and strains, for 3 phases, in our DFT code (96 atoms): 1,186 s on 16 vCPUs (AMD EPYC).", "the phases relaxed again in LDA, in our DFT code, with steps from PET-MAD (96 atoms): 162 s on 8 vCPUs (AMD EPYC).", "LDA relaxations and responses to fields and strains, for 3 phases, in our DFT code (96 atoms): 1,833 s on 16 vCPUs (Intel Xeon).", "HSE06 relaxations and responses to fields and strains, for 3 phases, in our DFT code (96 atoms): 444 s on one H100."]}